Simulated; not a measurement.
{"conductor": "W (bcc)", "boundary": "Σ3 (112)[1-10] symmetric tilt boundary (the coherent twin)", "disorientation_deg": 60, "series": ["The resistance of grain boundaries in W (bcc): symmetric tilt about [1-10]", "The resistance of grain boundaries in W (bcc): symmetric tilt about [-111]", "The resistance of grain boundaries in W (bcc): the misorientation of the (111) twin, on other planes through [1-10]", "The resistance of the Σ3 (112)[1-10] symmetric tilt boundary in cubic conductors"], "method": "Landauer transmission at zero bias between two semi-infinite perfect crystals, from plane-wave PAW DFT in our DFT code, in r²SCAN, PBEsol, LAK (the meta-GGA of Lebeda, Aschebrock and Kümmel) and PBEsol+SOC (with spin–orbit coupling), all on one structure. The junction's potential comes from a slab of 39 atoms, with about 15 Å or more of each crystal, k-points that span 38 Å or more, a Gaussian smearing of 0.1 eV and no search for lower electronic states. The program then solved that slab again with Fermi–Dirac occupations at 300 K, on k-points that it chose for an error of 1% in the resistance (225 inequivalent ones in r²SCAN, where the table of runs counts the first run's). Each crystal's potential comes from a bulk run of its own. The plane waves fade out smoothly around 330 eV in r²SCAN, 330 eV in PBEsol, 570 eV in LAK and 330 eV in PBEsol+SOC. The conductance per area, G, is averaged over the electrons' energies at 300 K, with the atoms at rest, and is summed over 1,624 inequivalent k-points in r²SCAN, which the program refined. With G₁ and G₂ the perfect crystals' ballistic conductances, the specific resistance is 1/G − (1/G₁ + 1/G₂)/2, a formula that takes the arriving electrons' directions to be randomised. 1 fΩ m² is 10⁻¹⁵ Ω m².", "structure_found_by": "The clean boundary is flat, ordered and at 0 K. 3,727 trials on interatomic potentials, ranked by the learned potential PET-MAD, proposed its forms. r²SCAN relaxed the best in a periodic bicrystal, whose boundaries are about 13 Å apart, and this is the lowest that ended soundly, or the simplest that ties with it. It was then set between two perfect crystals at r²SCAN's lattice, which were held at the offset of that bicrystal's grains, and r²SCAN relaxed the 19 Å between them again, in a slab with about 7 Å or more of each.", "tests": "On 15 ordered grain boundaries in 11 conductors, 25 Å of each crystal in the slab changed the resistance by at most 0.5%. Relaxing a region about 10 Å thicker around each of those boundaries changed its resistance by at most 2%. As a second code, SIESTA with TBtrans repeated 200 of our smaller ordered boundaries in PBEsol, on the same structures and by the same formula. Of those, 95 had a guest, and 183 were drawn at random. It gave no result on 2 more. Our DFT code's whole resistance differed from SIESTA's by a median 1.3%, and by at most 20%.", "lab_check": "This method missed its lab check. As a share of what measured polycrystals show for each boundary crossed, which is itself uncertain by up to twofold, the median resistance of clean coincidence boundaries was about 90% in Al, 20% in Cu and 20% in Ni. Against less certain measurements it was about 50% in Au and 80% in Mo. Aluminium's coherent twin resisted 9 times as much as in its one measurement, in each of two programs. Earlier studies by this method missed too, as real boundaries in bulk metals resisted more than the calculated ones.", "doubts": ["Some of these results are doubtful; see the notes after them."], "results": {"r²SCAN": {"specific_resistance_fOhm_m2": 0.989, "conductance_per_fOhm_m2": 0.458, "perfect_crystal's_ballistic_conductance_per_fOhm_m2": 0.837, "percent_of_channels_reflected": 45.3, "program's_estimate_of_the_k_sum's_error_in_the_conductance_percent": 0.6}, "PBEsol": {"specific_resistance_fOhm_m2": 0.96, "conductance_per_fOhm_m2": 0.4887, "perfect_crystal's_ballistic_conductance_per_fOhm_m2": 0.92, "percent_of_channels_reflected": 46.9, "program's_estimate_of_the_k_sum's_error_in_the_conductance_percent": 0.6}, "LAK": {"specific_resistance_fOhm_m2": 1.1, "conductance_per_fOhm_m2": 0.4057, "perfect_crystal's_ballistic_conductance_per_fOhm_m2": 0.731, "percent_of_channels_reflected": 44.5, "program's_estimate_of_the_k_sum's_error_in_the_conductance_percent": 0.6}, "PBEsol+SOC": {"specific_resistance_fOhm_m2": 1.19, "conductance_per_fOhm_m2": 0.4048, "perfect_crystal's_ballistic_conductance_per_fOhm_m2": 0.782, "percent_of_channels_reflected": 48.2, "program's_estimate_of_the_k_sum's_error_in_the_conductance_percent": 0.7}}, "range_across_methods_as_percent_of_their_mean": 21.9, "resistivity_that_one_such_boundary_across_a_line_every_10_nm_would_add_uOhm_cm": {"r²SCAN": 9.89, "PBEsol": 9.6, "LAK": 11.0, "PBEsol+SOC": 11.9}, "copper_calculated_likewise": {"boundary": "Σ5 (210)[001] symmetric tilt boundary", "specific_resistance_fOhm_m2": {"r²SCAN": 0.142, "PBEsol": 0.14, "LAK": 0.146}, "this_boundary's_over_that": {"r²SCAN": 7.0, "PBEsol": 6.9, "LAK": 7.5}}, "the_boundary": {"about": "In r²SCAN, for the clean boundary in the periodic bicrystal. A bond joins atoms within 3.83 Å. An atom is disturbed if its neighbours lie, as a root mean square, over a tenth of the shortest bond from their places in either grain.", "lattice_constants_A": [3.169, 3.169, 3.169], "energy_J_m2": 0.831, "excess_volume_A3_per_A2": 0.09, "repeat's_area_A2": 12.3, "the_boundary's_plane_is": "a mirror", "disturbed_atoms_per_nm2": 24.4, "net_bonds_missing_per_nm2": 8.1, "shortest_distances_A": {"bicrystal": {"W–W": 2.72}, "bulk": {"W–W": 2.74}}}, "its_electrons": {"method": "r²SCAN", "percent_reflected_at_0.15_eV_below_the_Fermi_level_at_it_and_0.15_eV_above": [44, 45, 48], "least_and_most_Bader_charge_e": {"between_the_crystals": {"W": [-0.02, 0.02]}, "in_the_lower_crystal": {"W": 0.01}}}, "structure": {"repeat_in_the_plane_A": [[4.4816, 0.0, 0.0], [0.0, 2.7444, 0.0]], "lower_crystal": {"fills_the_heights_below_A": 3.279, "vectors_A": [[0.0, 2.7444, 0.0], [-4.4816, 0.0, 0.0], [2.2408, -0.9148, 1.2937]], "atoms_A": [["W", 2.241, 1.372, 6.513]]}, "atoms_between_A": [["W", 2.241, 0.464, 3.922], ["W", 0.0, 2.286, 5.215], ["W", 2.241, 1.373, 6.507], ["W", 0.0, 0.462, 7.807], ["W", 2.241, 2.298, 9.095], ["W", 0.0, 1.365, 10.394], ["W", 2.241, 0.455, 11.653], ["W", 0.0, 2.265, 13.026], ["W", 2.241, 0.455, 14.399], ["W", 0.0, 1.365, 15.658], ["W", 2.241, 2.298, 16.957], ["W", 0.0, 0.462, 18.245], ["W", 2.241, 1.373, 19.545], ["W", 0.0, 2.286, 20.837], ["W", 2.241, 0.464, 22.13]], "upper_crystal": {"fills_the_heights_above_A": 22.773, "vectors_A": [[0.0, -2.7444, 0.0], [4.4816, 0.0, 0.0], [-2.2408, 0.9148, 1.2937]], "atoms_A": [["W", 2.241, 1.372, 19.539]]}}, "notes_on_the_results": {"doubts": ["In the transmission's longer slab r²SCAN leaves a force of 0.10 eV/Å on a relaxed atom."]}, "run_times": ["r²SCAN relaxation between two leads, in our DFT code (25 atoms): 31 s on 16 vCPUs (AMD EPYC).", "r²SCAN transmission in our DFT code (39 atoms): 333 s on 32 vCPUs (AMD EPYC).", "PBEsol transmission in our DFT code (39 atoms): 355 s on 32 vCPUs (AMD EPYC).", "LAK transmission in our DFT code (39 atoms): 690 s on 32 vCPUs (AMD EPYC).", "PBEsol+SOC transmission in our DFT code (39 atoms): 201 s on one H200."]}